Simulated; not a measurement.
{"film": "amorphous In–Ga–Zn oxide (In:Ga:Zn = 2:3:1)", "atoms_in_a_cell": {"In": 24, "Ga": 36, "Zn": 12, "O": 102}, "method": "Plane-wave PAW calculations in our DFT code, on periodic amorphous cells of about 72 metal atoms, which a learned potential quenched and r²SCAN relaxed. The other methods are single points there, and the nuclei are at rest. DD-PBE0 has 1/ε∞ of exact exchange, and HISS is a double range-separated hybrid. DD-RSH-CAM has Thomas and Fermi's range here, counting the d shells, which isn't fitted to ε(q) as the published method's is. In the gaps that share is 0.282 and that range 1.29 Å⁻¹, while for ε∞ DD-PBE0's share is 1.11 over r²SCAN's ε∞ of the cell. The structures are from the one k-point (¼, ¼, ¼), and the levels and masses from a 2×2×2 mesh that includes Γ. Permittivities are by perturbation theory, with the field on a shifted 2×2×2 mesh. The middle of the smooth cutoff is at 540 eV, or 510 in the hybrids and 570 in TASK, and the ageing's trials were at 330.", "film's_making": "The film is modelled by 8 cubic, periodic and stoichiometric cells of 174 atoms, with no surface and no hydrogen of their own. A learned potential cooled each from a melt, at 10 K/ps from 1,900 to 700 K, at no pressure. r²SCAN relaxed the cells to zero pressure, though a cube keeps a shear stress of about 1 GPa, and aged them: it put a vacancy (neutral, and +2) or a proton at each O, or a hydride beside each metal atom, relaxed, undid that and relaxed again, and kept any form that was over 0.04 eV lower with no O–O or metal–metal bond. A wider search can still find lower ones. A sputtered or ALD film isn't made so, and its structure may differ.", "definitions": "The gap is from the highest filled level to the lowest empty one. The former is a localised tail state, so it isn't a Tauc gap. An edge's zero is the electrostatic potential within 0.5 Å of the O nuclei, less the free atom's, as a mean. It depends on the PAW datasets, so only changes between films in one method mean anything. Those aren't band offsets, since the zero moves with O's neighbours, as a core level does. The mass is the mean of three at the conduction band's minimum, with no carriers. The ions' part is harmonic and at fixed strain, and one soft mode can raise it greatly, so a film's is its cells' median. A metal atom is bonded to each O within 2.65 Å for In, 2.4 for Ga and 2.5 for Zn. The number of atoms that a state is spread over is the inverse of the sum of their shares' squares. Bragg strength is the mean of the three largest |⟨exp(ik·r)⟩|², and crystal-like atoms are counted by Steinhardt's q₆, each for the more ordered of the cations and the anions. A cell that passed 0.35 or 25% was dropped.", "known_errors": "In one cell of InGaZnO₄, Γ alone gave gaps within 0.05 eV (1.1%) of this mesh's in r²SCAN, TASK, HSE06, PBE0, DD-RSH-CAM and G₀W₀, and finer meshes raised r²SCAN's ε∞ by 0.4%. G₀W₀'s gap there, at Γ, was 21% wider from HSE06 than from r²SCAN. Before any ageing, eight cells of InGaZnO₄ that were three times as large had mean gaps at Γ 11 ± 4% narrower in r²SCAN and 7 ± 2% in HSE06 than eight of this size (with standard errors). So the gap isn't converged in size, probably since a larger cell holds a deeper tail state. In r²SCAN those cells were 1.3 ± 0.8% denser, and their mean bonds 0.1 to 0.2% longer. For ten cells drawn at random across the films, r²SCAN in VASP (at 600 eV, with its own PAW datasets) gave gaps at Γ 1.2 to 2.7% narrower than our DFT code's, and pressures of 0.8 to 1.1 GPa, which our DFT code's stiffnesses turn into 0.8 to 1.2% more volume. With harder datasets, at 750 eV and Γ alone, one of them had −0.6 GPa.", "lab_check": "Against measured films, r²SCAN's densities of InGaZnO₄, In₂O₃ and Ga₂O₃ were 2.3% off and the peaks of six bond lengths 0.9% (root mean squares), within our bars of 5 and 2%. Ten measured gaps, of eight compositions from In:Ga:Zn 1:0:1 to Ga₂O₃, were compared with the nearest of ours. On average HSE06's were 21% too narrow, which misses our bar of 15%, r²SCAN's 56%, TASK's 25% and those of G₀W₀ on r²SCAN 6%, while HISS's were 8% too wide, DD-PBE0's 9% and DD-RSH-CAM's 34%. A measured gap is an extrapolated onset, which leaves out the tail states that set these. HSE06's changes with composition were off by 18% of the measured changes (0.14 eV), within our bar of 50%. With no bar set, for InGaZnO₄ and Ga₂O₃ the root of DD-PBE0's ε∞ was 3 to 5% under the refractive index at 620 to 980 nm, and that ε∞ with the ions' part was 1 and 10% over the static permittivity. The masses and edges weren't checked.", "cell": 5, "structure_in_r²SCAN": {"cube's_side_Å": 12.9499, "positions_Å": ["In 2.069 9.749 9.431", "In 3.912 7.713 2.103", "In 11.490 11.189 8.482", "In 4.887 9.091 11.967", "In 5.318 2.579 12.571", "In 1.380 11.320 6.299", "In 0.543 11.633 3.119", "In 3.005 0.179 1.620", "In 3.614 5.590 12.181", "In 1.070 5.711 1.884", "In 10.903 1.904 8.185", "In 5.090 7.738 9.059", "In 11.824 9.254 5.150", "In 0.769 2.491 2.627", "In 3.967 6.550 5.610", "In 11.191 3.021 5.032", "In 1.072 0.230 9.672", "In 3.689 3.942 2.782", "In 12.201 8.345 1.589", "In 11.636 3.170 0.172", "In 6.516 5.162 1.261", "In 10.373 4.767 10.477", "In 6.688 5.646 10.705", "In 2.572 5.827 9.085", "Ga 6.867 8.467 6.684", "Ga 7.495 12.659 10.316", "Ga 3.255 2.462 10.165", "Ga 8.752 6.931 8.562", "Ga 9.091 2.082 11.762", "Ga 6.593 9.839 2.136", "Ga 11.023 12.594 5.609", "Ga 10.868 0.769 2.535", "Ga 4.397 10.763 7.074", "Ga 8.328 2.508 1.594", "Ga 0.326 12.842 0.329", "Ga 6.681 7.148 3.898", "Ga 7.798 2.733 8.877", "Ga 4.997 4.234 8.195", "Ga 1.971 2.265 12.650", "Ga 1.427 4.356 5.519", "Ga 12.482 10.187 11.390", "Ga 5.230 3.287 5.305", "Ga 9.512 6.568 5.721", "Ga 9.202 9.795 10.424", "Ga 9.395 10.006 6.558", "Ga 1.561 8.706 3.758", "Ga 12.171 5.143 7.675", "Ga 1.972 1.667 7.304", "Ga 4.061 10.865 3.830", "Ga 9.481 8.043 3.063", "Ga 9.585 11.042 3.263", "Ga 10.801 12.875 11.074", "Ga 8.484 4.267 4.098", "Ga 7.606 8.051 12.509", "Ga 8.075 1.998 5.728", "Ga 1.097 7.471 6.913", "Ga 5.436 12.111 12.799", "Ga 7.768 12.479 1.931", "Ga 0.067 6.076 11.407", "Ga 11.568 8.040 8.902", "Zn 9.548 5.572 0.794", "Zn 5.496 1.379 2.641", "Zn 6.737 10.817 8.315", "Zn 6.885 11.711 5.196", "Zn 2.410 11.304 12.184", "Zn 3.047 0.912 4.603", "Zn 9.990 10.388 0.452", "Zn 1.797 8.252 12.835", "Zn 0.315 3.368 9.715", "Zn 11.429 5.903 3.464", "Zn 4.294 12.726 9.888", "Zn 5.863 0.867 7.491", "O 9.247 2.494 4.391", "O 7.052 3.479 5.081", "O 12.563 4.314 6.014", "O 11.735 9.638 0.010", "O 7.414 1.187 2.519", "O 8.860 2.477 7.367", "O 10.586 7.560 4.526", "O 4.446 5.969 7.608", "O 5.612 6.485 2.571", "O 0.518 11.676 8.228", "O 3.421 3.888 9.054", "O 10.165 9.538 2.245", "O 6.724 11.387 0.953", "O 3.091 5.525 1.439", "O 10.913 1.639 11.819", "O 1.497 11.572 1.184", "O 4.740 1.596 10.805", "O 8.694 8.164 6.418", "O 7.559 10.407 6.574", "O 11.222 0.233 9.316", "O 12.421 4.302 11.415", "O 12.003 1.888 3.540", "O 7.687 8.460 3.038", "O 2.985 1.123 8.796", "O 4.290 12.576 3.160", "O 0.233 6.915 0.167", "O 4.001 9.159 10.116", "O 6.564 4.100 9.170", "O 3.278 3.470 12.028", "O 0.286 1.820 0.529", "O 6.986 7.277 8.199", "O 9.847 5.943 7.415", "O 2.248 10.580 4.171", "O 11.314 3.870 8.759", "O 12.554 11.555 5.181", "O 8.059 10.990 9.614", "O 8.882 9.318 12.160", "O 4.906 9.569 2.828", "O 0.031 6.949 3.136", "O 7.614 11.204 3.381", "O 4.139 10.830 12.880", "O 5.793 7.695 5.383", "O 10.082 2.030 1.462", "O 6.305 8.789 0.614", "O 10.078 11.803 6.995", "O 12.651 12.210 11.603", "O 5.470 9.331 7.694", "O 0.840 8.765 5.636", "O 1.900 8.429 1.866", "O 6.957 0.571 5.866", "O 7.595 2.404 12.823", "O 5.000 0.739 0.722", "O 2.560 11.746 10.236", "O 9.891 4.197 12.505", "O 3.708 7.637 12.895", "O 2.360 2.904 6.047", "O 5.910 12.075 11.041", "O 5.260 2.759 7.066", "O 2.646 2.453 1.564", "O 2.279 0.414 12.599", "O 5.005 11.086 5.392", "O 0.373 1.792 8.311", "O 1.955 6.016 6.153", "O 8.887 0.189 11.389", "O 12.333 7.010 7.491", "O 5.207 12.073 8.148", "O 2.381 0.178 6.215", "O 11.306 1.333 6.253", "O 4.450 4.799 4.620", "O 1.615 0.573 3.272", "O 9.963 10.141 4.807", "O 10.693 10.916 10.623", "O 1.429 2.134 10.788", "O 1.872 6.155 11.085", "O 11.665 6.641 10.249", "O 12.809 9.592 3.240", "O 6.514 7.872 11.005", "O 10.183 12.696 3.952", "O 0.797 4.881 8.628", "O 10.262 4.897 4.599", "O 4.418 2.181 4.048", "O 9.109 2.946 10.134", "O 9.477 11.990 1.512", "O 4.559 6.091 10.260", "O 7.105 1.016 9.063", "O 12.625 9.430 9.616", "O 12.094 12.567 1.778", "O 9.705 8.442 9.260", "O 10.391 6.840 1.923", "O 8.084 6.104 4.480", "O 8.663 5.924 10.128", "O 2.100 7.791 8.419", "O 1.367 9.680 11.610", "O 5.690 4.756 12.320", "O 1.646 4.216 3.641", "O 5.463 3.364 1.702", "O 12.550 4.228 1.768", "O 7.892 6.354 0.153", "O 2.729 10.242 7.409", "O 11.137 9.416 7.255", "O 8.260 4.277 2.205", "O 3.091 7.657 4.083"], "greatest_shear_stress_from_being_held_cubic_GPa": 1.9}, "network_in_r²SCAN": {"percent_of_atoms_by_their_number_of_bonds": {"In": {"5": 33, "6": 67}, "Ga": {"4": 61, "5": 39}, "Zn": {"4": 67, "5": 33}, "O": {"2": 2, "3": 57, "4": 41}}, "bonds'_quartiles_Å": {"In–O": [2.117, 2.164, 2.244], "Ga–O": [1.843, 1.876, 1.926], "Zn–O": [1.948, 1.997, 2.084]}, "percent_of_linked_polyhedra_that_share": {"a corner": 79, "an edge": 21, "a face": 0}, "radius_of_a_cell's_widest_void_to_the_nuclei_Å": 2.5, "Bragg_strength": 0.17, "percent_of_crystal-like_atoms": 4, "mean_Bader_charges_e": {"In": 1.96, "Ga": 1.95, "Zn": 1.33, "O": -1.31}}, "edge_states_in_HSE06": {"highest_filled": {"atoms_that_it_is_spread_over": 13, "percent_on": {"In": 2, "Ga": 2, "Zn": 8, "O": 88}}, "lowest_empty": {"atoms_that_it_is_spread_over": 156, "percent_on": {"In": 23, "Ga": 19, "Zn": 7, "O": 52}}}, "warnings_on_these_values": ["permittivities: soft_polar_mode"], "values": {"gap, in eV": {"r²SCAN": 1.56, "TASK": 2.58, "HSE06": 2.67, "HISS": 3.62, "DD-PBE0": 3.69, "DD-RSH-CAM": 4.47, "G₀W₀ on r²SCAN": 3.15}, "valence edge against a reference at the O atoms, in eV": {"r²SCAN": -10.18, "TASK": -10.69, "HSE06": -10.99, "HISS": -12.01, "DD-PBE0": -11.64, "DD-RSH-CAM": -12.43}, "conduction edge against a reference at the O atoms, in eV": {"r²SCAN": -8.62, "TASK": -8.12, "HSE06": -8.32, "HISS": -8.39, "DD-PBE0": -7.95, "DD-RSH-CAM": -7.96}, "electron's effective mass, in m₀": {"r²SCAN": 0.24, "TASK": 0.293, "HSE06": 0.261}, "optical permittivity ε∞": {"r²SCAN": 3.94, "DD-PBE0": 3.58}, "ions' part of the static permittivity": {"r²SCAN": 10.9}, "density, in g/cm³": {"r²SCAN": 5.87}, "mean In–O bond, in Å": {"r²SCAN": 2.189}, "mean Ga–O bond, in Å": {"r²SCAN": 1.896}, "mean Zn–O bond, in Å": {"r²SCAN": 2.025}, "mean number of bonds of In": {"r²SCAN": 5.67}, "mean number of bonds of Ga": {"r²SCAN": 4.39}, "mean number of bonds of Zn": {"r²SCAN": 4.33}, "mean number of bonds of O": {"r²SCAN": 3.39}}, "ageing_in_r²SCAN": {"trials": 404, "of_which_lowered_the_cell": 1, "lower_forms_taken": 1, "each_cell's_fall_in_energy_eV": [0.28], "like_trials_afterwards_at_random_sites": 24, "falls_of_over_0.04_eV_in_those": []}, "note_on_the_runs": "A run of the ageing, or of its test, holds dozens to hundreds of relaxations, of which only the longest gives the steps and atoms below. A figure in a warning there is one run's.", "run_times": ["anneals by molecular dynamics, and relaxations with a learned potential, and not DFT, 7 runs (174 atoms): 126 to 1,108 s each on one shared H100.", "r²SCAN relaxation of the atoms and the volume, in our DFT code (174 atoms): 45 s on 16 vCPUs (AMD EPYC).", "r²SCAN relaxations that age the cell, in our DFT code, 2 runs (173 to 175 atoms): 381 to 1,218 s each on one H200.", "r²SCAN relaxation of the atoms and the volume, in our DFT code (174 atoms): 14 s on one H200.", "permittivities by perturbation theory, in r²SCAN and then DD-PBE0, in our DFT code (174 atoms): 183 s on one H200.", "single points in r²SCAN, TASK, HSE06, HISS, DD-PBE0, DD-RSH-CAM, with the search for lower states, in our DFT code (174 atoms): 194 s on one H200.", "G₀W₀ on r²SCAN, in our DFT code (174 atoms): 38 s on one H200.", "effective masses by perturbation theory, in r²SCAN, TASK and HSE06, in our DFT code (174 atoms): 27 s on one H200.", "r²SCAN relaxations that test the cell's ageing, in our DFT code (173 atoms): 106 s on one H200."]}